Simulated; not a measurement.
{"formula": "Ti6Fe5Rh", "space_group": "Cmmm", "property": "Bader charges", "method": {"name": "r²SCAN, with Bader's analysis of the density", "program": "our DFT code", "known_error": "In our tests on over 100 crystals, our DFT code's and VASP's mean charges of an element differed by 0.01 e in the median, and by about 0.3 e at most, in perchlorates, where our DFT code's match a calculation with all the electrons."}, "notes": ["Sites are numbered by element in the order of the structure's list, and are given only where an element's atoms differ by 0.05 e or more.", "A Bader charge is not an oxidation state: in a salt it's usually smaller, and in an alloy it also counts how the atoms share the space.", "Our own script averages the atoms' charges, and gives any maximum of the density on a bond between two like atoms of a non-metal or metalloid to those atoms.", "Electrons between the atoms, as in an electride, count as an atom's unless the density has a maximum there.", "The remaining notes are on the crystal's structure and ground state.", "r²SCAN puts the magnetic metals Cr, Fe and Co too low in energy beside many of their compounds, so one that has been made can seem unstable, most of all where that element is among its competing phases.", "r²SCAN can give a metal moments that are too large, or that the real one lacks, and can choose the wrong order."], "structure": {"cell": {"a": 4.232, "b": 12.685, "c": 5.982}, "sites": [["Ti", "4k", 0, 0, 0.2417], ["Ti", "8n", 0, 0.3298, 0.2471], ["Fe", "2b", 0.5, 0, 0], ["Fe", "4i", 0, 0.1662, 0], ["Fe", "4j", 0, 0.1665, 0.5], ["Rh", "2c", 0.5, 0, 0.5]], "relaxed_in": "r²SCAN", "starting_structure": "a calculated one from the Alexandria database"}, "values": {"mean_charges_e": {"Ti": 1.29, "Fe": -1.19, "Rh": -1.79}, "charges_of_unlike_sites_e": {"Fe1": -1.12, "Fe2": -1.3, "Fe3": -1.11}, "mean_basin_volumes_Å3": {"Ti": 9.8, "Fe": 16.3, "Rh": 20.6}}, "ground_state": {"method": "r²SCAN", "program": "our DFT code", "energy_above_hull_meV_per_atom": 10, "magnetic_order": "ferrimagnetic"}, "run_times": {"this_property": ["Our DFT code, r²SCAN single point with Bader charges (12 atoms, 540 k-points, spin-polarised): 70 s on 16 vCPUs (AMD EPYC)."]}}